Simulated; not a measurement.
{"formula": "BaMg2Cl6", "space_group": "P-31m", "property": "orbital make-up of the electronic states", "method": {"name": "r²SCAN+rVV10, with Löwdin's projections of the states", "program": "our DFT code", "known_error": "In our tests on 61 crystals, our DFT code and VASP agreed within 0.05 eV on a centre and 1 point on a share nine times in ten, but another choice of orbitals often changes a share by 10 to 60% of itself, and typically moves a centre by 0.1 eV, or by 0.3 for an early metal's d and 0.7 for a metal's p."}, "notes": ["Our DFT code projects the states on free atoms' orbitals, made orthogonal by Löwdin's method, and our own script averages over energy, so counts and shares are approximate.", "A shell's centre is the mean energy of the middle 80% of its filled states, over all its element's atoms, and its marks are the means around their 10% and 90% points. Its count includes its share of the bonds, so a formally empty shell has one too.", "Energies are from the valence-band top, and states are counted down to −17 eV. A shell may have gaps between its marks, so its centre is a mean and needn't be a level. Weight in a distant band can pull a mark far out, and the centre too.", "The shares of the highest filled and the lowest empty state are means over any states that are degenerate with them. Those within 0.3 eV can differ, since a flatter band nearby can outweigh that state.", "The rest of the states lies in shells that aren't named, such as most elements' outer s, or in no orbital, as between the atoms. At the lowest empty state it is so large that the named shells are a poor description. Most metals' empty p shells aren't projected on, so their neighbours' counts and shares take in part of that weight.", "The empty d shell of Ba is projected on for the shares, and not for the counts.", "The d shell of Ba is wide enough to take in part of the neighbours' states, so its weight in the filled states can be too high.", "These states are calculated without spin–orbit coupling, which would split Ba 5p.", "The remaining notes are on the crystal's structure and ground state.", "The gap of a halide in r²SCAN+rVV10 is typically 25 to 35% too narrow, by our tests."], "values": {"filled_shells": {"Ba 5p": {"electrons_per_atom": 6.0, "centre_eV": -10.38, "lower_mark_eV": -10.8, "upper_mark_eV": -10.3}, "Cl 3p": {"electrons_per_atom": 5.8, "centre_eV": -1.12, "lower_mark_eV": -2.5, "upper_mark_eV": -0.2}}, "shares_within_0.3_eV_of_the_valence_band_top_percent": {"Cl 3p": 98, "Ba 5d": 1, "the rest": 1}, "shares_within_0.3_eV_of_the_conduction_band_bottom_percent": {"Ba 5d": 70, "Cl 3p": 2, "the rest": 28}, "shares_of_the_highest_filled_state_percent": {"Cl 3p": 99, "Ba 5d": 1}, "shares_of_the_lowest_empty_state_percent": {"Ba 5d": 3, "Cl 3p": 1, "the rest": 97}}, "structure": {"cell": {"a": 6.508, "c": 6.582}, "sites": [["Ba", "1a", 0, 0, 0], ["Mg", "2d", "1/3", "2/3", 0.5], ["Cl", "6k", 0.3734, 0, 0.2832]], "relaxed_in": "r²SCAN+rVV10", "starting_structure": "a calculated one from the Alexandria database"}, "ground_state": {"method": "r²SCAN+rVV10", "program": "our DFT code", "energy_above_hull_meV_per_atom": 35, "magnetic_order": "none"}, "notes_on_the_results": {"notes": ["The highest energy at which Ba 5p holds most of the states is −10.31 eV, and the next band begins 7.20 eV above that."]}, "run_times": {"this_property": ["Our DFT code, r²SCAN+rVV10 single point with density of states, 2 runs (9 atoms, 100 k-points, 900-point k-mesh for the density of states): 7 to 13 s each on 16 vCPUs (AMD EPYC).", "Of these, the runs added for the analysis of the shells (methods run: r²SCAN+rVV10) used 3.5 vCPU-minutes.", "Of these, the runs added for the analysis of the band edges (methods run: r²SCAN+rVV10) used 1.9 vCPU-minutes.", "A calculation may also rest on runs that weren't added for it."]}}